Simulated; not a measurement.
{"formula": "Cs3SbO4", "space_group": "Pnma", "property": "effective masses", "method": {"name": "r²SCAN+rVV10 without spin–orbit coupling or phonons, as the bare bands' conductivity masses, averaged over each edge's carriers at 300 K", "program": "The DFT code and BoltzTraP2 26.3.1", "known_error": "We have no test on bands as narrow as its holes', whose masses depend strongly on the functional, and whose real carriers often hop as small polarons, while in our tests the electrons' masses of 12 semiconductors were 8% off HSE06's."}, "notes": ["A carrier's mass is the harmonic mean over directions.", "The distance to the next band is the least at one k-point, among the states within 0.1 eV of the edge.", "The remaining notes are on the crystal's structure and ground state.", "The gap in r²SCAN+rVV10 is typically 20 to 30% too narrow, by our tests."], "structure": {"cell": {"a": 12.77, "b": 9.143, "c": 6.795}, "sites": [["Cs", "4c", 0.0759, 0.25, 0.1497], ["Cs", "8d", 0.1468, 0.0057, 0.7], ["Sb", "4c", 0.3883, 0.25, 0.7735], ["O", "4c", 0.0054, 0.25, 0.5562], ["O", "4c", 0.2663, 0.25, 0.9309], ["O", "8d", 0.1102, 0.5798, 0.1173]], "relaxed_in": "r²SCAN+rVV10", "starting_structure": "a calculated one from the Materials Project"}, "values": {"electron_mass_mₑ": 0.47, "electron_masses_by_direction_mₑ": {"along c": 0.43, "along b": 0.49, "along a": 0.49}, "electron_density_of_states_mass_mₑ": 0.46, "effective_density_of_conduction_states_at_300_K_per_cm3": 7.8e+18, "conduction_bottom_at": "Γ", "distance_to_the_next_conduction_band_eV": 0.69, "hole_mass_mₑ": 5.4, "hole_masses_by_direction_mₑ": {"along b": 2.4, "along c": 13, "along a": 16}, "hole_density_of_states_mass_mₑ": 5.6, "effective_density_of_valence_states_at_300_K_per_cm3": 3.3e+20, "valence_top_at": "Γ", "distance_to_the_next_valence_band_eV": 0.0}, "ground_state": {"method": "r²SCAN+rVV10", "program": "dft", "energy_above_hull_meV_per_atom": 0, "magnetic_order": "none"}, "run_times": {"this_property": ["r²SCAN+rVV10 single point with band energies, 6 runs (32 atoms, 12 k-points): from 10 s (bands at 9 k-points) to 1.7 min (bands at 320 k-points) on 16 vCPUs (AMD EPYC), summing to 4.8 min.", "BoltzTraP2, band interpolation and Boltzmann transport (32 atoms, 22 bands, 194 irreducible k-points): 9 s on 4 vCPUs (AMD EPYC).", "Together these used 78 vCPU-minutes."]}}